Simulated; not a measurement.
{"formula": "Y2Ru2Si2B", "space_group": "C2/m", "property": "Bader charges", "method": {"name": "r²SCAN, with Bader's analysis of the density", "program": "our DFT code", "known_error": "In our tests on over 100 crystals, our DFT code's and VASP's mean charges of an element differed by 0.01 e in the median, and by about 0.3 e at most, in perchlorates, where our DFT code's match a calculation with all the electrons."}, "notes": ["A Bader charge is not an oxidation state: in a salt it's usually smaller, and in an alloy it also counts how the atoms share the space.", "Our own script averages the atoms' charges, and gives any maximum of the density on a bond between two like atoms of a non-metal or metalloid to those atoms.", "Electrons between the atoms, as in an electride, count as an atom's unless the density has a maximum there."], "values": {"mean_charges_e": {"Y": 1.74, "Ru": -1.22, "Si": -0.25, "B": -0.55}, "mean_basin_volumes_Å3": {"Y": 15.2, "Ru": 21.1, "Si": 18.0, "B": 12.1}}, "structure": {"cell": {"a": 10.787, "b": 4.142, "c": 6.928, "beta": 128.83}, "sites": [["Y", "4i", 0.4358, 0, 0.1731], ["Ru", "4i", 0.2123, 0, 0.3172], ["Si", "4i", 0.1558, 0, 0.6009], ["B", "2a", 0, 0, 0]], "relaxed_in": "r²SCAN", "starting_structure": "a calculated one from the Alexandria database"}, "ground_state": {"method": "r²SCAN", "program": "our DFT code", "energy_above_hull_meV_per_atom": 0, "magnetic_order": "none"}, "run_times": {"this_property": ["Our DFT code, r²SCAN single point with Bader charges (7 atoms, 720 k-points): 27 s on 4 vCPUs (AMD EPYC)."]}}